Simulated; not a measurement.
{"formula": "Hf2TaMn3", "space_group": "P6_3/mmc", "property": "Bader charges", "method": {"name": "r²SCAN, with Bader's analysis of the density", "program": "our DFT code", "known_error": "In our tests on over 100 crystals, our DFT code's and VASP's mean charges of an element differed by 0.01 e in the median, and by about 0.3 e at most, in perchlorates, where our DFT code's match a calculation with all the electrons."}, "notes": ["A Bader charge is not an oxidation state: in a salt it's usually smaller, and in an alloy it also counts how the atoms share the space.", "Our own script averages the atoms' charges, and gives any maximum of the density on a bond between two like atoms of a non-metal or metalloid to those atoms.", "Electrons between the atoms, as in an electride, count as an atom's unless the density has a maximum there.", "The values leave out spin–orbit coupling.", "The remaining notes are on the crystal's structure and ground state.", "r²SCAN can give a metal moments that are too large, or that the real one lacks, and can choose the wrong order."], "caution": "The crystal's structure or ground state is in some doubt; see the notes after the results.", "structure": {"cell": {"a": 5.155, "c": 8.687}, "sites": [["Hf", "4f", "1/3", "2/3", 0.0666], ["Ta", "2a", 0, 0, 0], ["Mn", "6h", 0.8287, 0.6574, 0.25]], "relaxed_in": "r²SCAN", "starting_structure": "a calculated one, made by putting other elements into a structure from the Materials Project or the Crystallography Open Database and relaxing it with the learned potential PET-OMat"}, "values": {"mean_charges_e": {"Hf": 1.16, "Ta": -0.57, "Mn": -0.59}, "mean_basin_volumes_Å3": {"Hf": 15.8, "Ta": 20.6, "Mn": 15.9}}, "ground_state": {"method": "r²SCAN", "program": "our DFT code", "energy_above_hull_meV_per_atom": 12, "magnetic_order": "antiferromagnetic"}, "notes_on_the_results": {"notes": ["The remaining notes are on the crystal's structure and ground state.", "A non-collinear magnetic order, of which none was calculated, is likely to be lower.", "In its magnetic order, a distortion strains the crystal by up to 1.4% and shifts atoms by up to 0.04 Å, which is averaged out in the structure that is given."]}, "run_times": {"this_property": ["Our DFT code, r²SCAN single point with Bader charges (24 atoms, 224 k-points, spin-polarised): 2.5 min on 16 vCPUs (AMD EPYC)."]}}